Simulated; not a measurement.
{"formula": "LaEuH5", "space_group": "I4_1md", "property": "optical response and colour of a metal", "method": {"name": "r²SCAN", "program": "dft", "known_error": "In our tests on 21 metals, its reflectance near 633 nm missed the measured one by 4 percentage points in the median, but by 19 to 28 in copper, TiN and AuAl₂, and in an earlier test by 38 in VN."}, "notes": ["The spectrum is that of independent particles, without local fields or spin–orbit coupling. The free electrons' damping isn't calculated, but taken as 0.1 eV. The transitions between bands are smeared by 0.1 eV, and their lifetimes, which would smooth peaks and dips, are left out.", "A reflectance is a flat surface's at normal incidence, and the colour is that of its mirror reflection in daylight. They and ε are means over polarisations. The film is free-standing and has that mean ε, and the sunlight is AM1.5G. The sphere is far smaller than the wavelength, and a value for a range is a mean over photon energy.", "The lowest plasmon is taken as the first energy at which ε₁ rises through zero with an ε₂ under 2, or under 5 if that zero is sharp. The strongest peak of energy loss can lie far higher. Over 8 eV ε₁ often grazes zero, so the plasmon can be many eV wide, and another zero could have counted. Its energy hasn't been tested against measurement.", "The remaining notes are on the crystal's structure and ground state.", "r²SCAN can make the volume of a compound of divalent Eu 5% too small.", "r²SCAN can choose the wrong magnetic order in a metal."], "caution": "The crystal's structure or ground state is in some doubt; see the notes after the results.", "values": {"unscreened_plasma_energy_of_free_electrons_eV": 1.08, "least_unscreened_plasma_energy_over_polarisations_eV": 0.99, "polarisation_of_plasmon_and_onset": "across c", "lowest_plasmon_eV": 13.68, "interband_onset_eV": null, "reflectance_percent": {"450 nm": 19, "550 nm": 16, "633 nm": 18, "650 nm": 18}, "permittivity_at_633_nm": {"ε1": 5.4, "ε2": 2.2}, "interband_ε2": {"0.5 eV": 8.8, "0.75 eV": 4.7, "1 eV": 4.1, "1.25 eV": 2.0, "1.5 eV": 1.2, "2 eV": 2.2, "3 eV": 0.98, "5 eV": 5.9}, "colour_CIELAB": {"L*": 48, "a*": 4, "b*": -5, "C*": 6}, "sunlight_absorbed_by_an_opaque_piece_percent": 81, "daylight_through_a_10_nm_film_percent": 80, "width_of_hyperbolic_range_eV": 0.0, "absorption_of_a_small_sphere_in_water_um2_per_um3": {"400 to 700 nm": 4.0, "700 to 1350 nm": 4.6}, "mean_interband_ε2_from_800_to_2500_nm": 3.9}, "structure": {"cell": {"a": 5.611, "c": 11.052}, "sites": [["La", "4a", 0, 0, 0], ["Eu", "4a", 0, 0, 0.4732], ["H", "4a", 0, 0, 0.2314], ["H", "16c", 0.2197, 0.2479, 0.8612]], "relaxed_in": "r²SCAN", "starting_structure": "a calculated one, made by putting other elements into a structure from the Materials Project or the Crystallography Open Database and relaxing it with the learned potential PET-OMat"}, "ground_state": {"method": "r²SCAN", "program": "dft", "energy_above_hull_meV_per_atom": 0, "magnetic_order": "ferromagnetic"}, "notes_on_the_results": {"notes": ["The free electrons' plasma energy is 1.08 eV (1.1 across c and 1.0 along c). The plasmon is given for light polarised across c, where the crystal conducts best. That polarisation's ε₁ first rises through zero at 0.32 eV, but with an ε₂ of 13 that is too damped to count as a plasmon. The lowest zero that is sharp, or has little loss, is the plasmon at 13.68 eV.", "Up to 8 eV, the mean ε₂ of the transitions between bands has local peaks of 2.2 at 2.0 eV and 7.5 at 4.5 eV. For light polarised across c, the ε₂ of the transitions between bands is already over 1 at 0.3 eV, the lowest energy that is looked at, so no onset is given. But it falls under 1 higher up. Counting only energies below 5 eV, it stays there longest from 2.63 eV, and that stretch ends at 2.98 eV. A clear window, in which it stays under 1 just above the plasmon, is looked for only where the plasmon lies under 5 eV.", "Between 0.5 and 5 eV, a small sphere of it in water absorbs with its most prominent peak at 1.09 eV, where its cross-section for each volume is 7.4 μm² per μm³ and ε is 2.8 + 4.0i for the polarisation that absorbs most. By 5 eV that cross-section has risen further, to 42. The sphere's plasmon needs ε₁ near −3.5 and a small ε₂.", "These are the figures of the magnetic order that is given, and can change much with that order. The plasma energy and colour can be far off if the moments are false. r²SCAN misplaces the f levels of La and Eu, so the transitions from or to them are unreliable.", "The remaining notes are on the crystal's structure and ground state.", "r²SCAN puts europium's filled 4f states too high, which often closes a gap, and then makes its magnetic order unreliable. In that functional the crystal's electrons nearly fill whole bands, so the real one may well be a semiconductor."]}, "run_times": {"this_property": ["r²SCAN single point with independent-particle optics (14 atoms, 600 k-points, 144 bands, k·p interpolation between the k-points, spin-polarised): 2.2 min on 16 vCPUs (Intel Xeon)."]}}